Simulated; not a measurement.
{"formula": "Nb5Ga3", "space_group": "I4/mcm", "property": "relaxed structure and ground state", "method": {"name": "r²SCAN-L", "program": "VASP 6.6.1", "in_general": "The crystal is relaxed with density functional theory in VASP, a plane-wave PAW code, using r²SCAN-L, a meta-GGA functional that takes the density's Laplacian in place of the orbitals' kinetic energy, with spin. DFT starts from a learned potential's guess (PET-MAD or PET-OMat) where that lies near the starting structure, and from the starting structure too where the guess goes far. A few collinear magnetic orders are tried wherever a moment survives, and the relaxation keeps the starting symmetry unless such an order lowers it. All this is at 0 K, for perfectly ordered crystals, without zero-point energy, spin–orbit coupling, a Hubbard U or long-range dispersion forces. VASP gives the energies, forces and stresses, and our own optimiser moves the atoms and the cell, with the stress corrected for the finite cutoff. With moments it converges badly in VASP at these settings. In our tests on 16 small magnets a tenth of its runs failed, and only four crystals had a result after four or more hours on 16 CPUs. Four elements that it doesn't take here converged in it to energies that seem too low by over 0.1 eV per atom, and a compound could do the same.", "caveats": ["In our tests this functional took one or more elements, which it isn't run on, to energies that seem too low by over 0.1 eV per atom. A compound could do the same."]}, "structure": {"cell": {"a": 10.321, "c": 5.071}, "sites": [["Nb", "4b", 0, 0.5, 0.25], ["Nb", "16k", 0.0761, 0.2213, 0], ["Ga", "4a", 0, 0, 0.25], ["Ga", "8h", 0.1653, 0.6653, 0]], "relaxed_in": "r²SCAN-L", "starting_structure": "a calculated one from the Alexandria database", "before_relaxation": {"space_group": "I4/mcm", "cell": {"a": 10.311, "c": 5.068}, "sites": [["Nb", "4b", 0, 0.5, 0.25], ["Nb", "16k", 0.0754, 0.2207, 0], ["Ga", "4a", 0, 0, 0.25], ["Ga", "8h", 0.1652, 0.6652, 0]]}}, "values": {"volume_Å3_per_atom": 16.88, "density_g_per_cm3": 8.28, "formation_energy_eV_per_atom": -0.358, "band_gap_eV": 0.0, "magnetic_order": "none"}, "notes_on_the_results": {"notes": ["Relaxed Nb₅Ga₃: space group I4/mcm, 16 atoms in the primitive cell, 16.88 Å³ per atom, 8.28 g/cm³", "Neighbours: Nb1 has 10 Nb (2 at 2.54 and 8 at 3.24 Å) and 4 Ga at 2.73 Å. Nb2 has 6 Ga (3 at 2.73, 1 at 2.75 and 2 at 2.94 Å) and 9 Nb at 2.96 to 3.42 Å. Ga1 has 2 Ga at 2.54 Å and 8 Nb at 2.73 Å. Ga2 has 10 Nb (4 at 2.73, 2 at 2.75 and 4 at 2.94 Å).", "Formation energy: −0.358 eV per atom, from bcc Nb (space group Im-3m) and α-Ga (space group Cmce).", "Magnetism: no moments. No lower state came from starting with parallel spins.", "Band gap (r²SCAN-L): none, so it is a metal. The density of states at the Fermi level, averaged over about 0.1 eV, is 0.57 per eV per atom."]}, "run_times": {"this_calculation": ["The learned potential PET-MAD, first guess at the structure, which DFT may not use (16 atoms): 9 s on 4 vCPUs (Intel Xeon).", "VASP, r²SCAN-L single point, 2 runs (16 atoms, light settings): 5.9 min (81 k-points) and 21 min (24 k-points, spin-polarised) on 4 vCPUs (AMD EPYC).", "VASP, r²SCAN-L single point, 2 runs (16 atoms): 7.5 min (160 k-points) and 9.4 min (81 k-points, spin-polarised, light settings) on 16 vCPUs (AMD EPYC).", "The learned potential PET-OMat, finite-difference Hessian to precondition DFT's relaxation (16 atoms): 9 s on 4 vCPUs (Intel Xeon).", "VASP, r²SCAN-L relaxation (16 atoms, 81 k-points, 4 steps): 18 min on 16 vCPUs (AMD EPYC).", "VASP, r²SCAN-L single point with band energies (16 atoms, 160 k-points, bands at 67 k-points): 7.1 min on 16 vCPUs (Intel Xeon).", "Together these used 13 vCPU-hours."]}}